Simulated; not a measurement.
{"formula": "Sc3Zn3Ga", "space_group": "Imm2", "property": "Bader charges", "method": {"name": "r²SCAN, with Bader's analysis of the density", "program": "our DFT code", "known_error": "In our tests on over 100 crystals, our DFT code's and VASP's mean charges of an element differed by 0.01 e in the median, and by about 0.3 e at most, in perchlorates, where our DFT code's match a calculation with all the electrons."}, "notes": ["Sites are numbered by element in the order of the structure's list, and are given only where an element's atoms differ by 0.05 e or more.", "A Bader charge is not an oxidation state: in a salt it's usually smaller, and in an alloy it also counts how the atoms share the space.", "Our own script averages the atoms' charges, and gives any maximum of the density on a bond between two like atoms of a non-metal or metalloid to those atoms.", "Electrons between the atoms, as in an electride, count as an atom's unless the density has a maximum there."], "caution": "The crystal's structure or ground state is in some doubt; see the notes after the results.", "structure": {"cell": {"a": 3.306, "b": 4.252, "c": 18.278}, "sites": [["Sc", "2a", 0, 0, 0], ["Sc", "2a", 0, 0, 0.393], ["Sc", "2b", 0, 0.5, 0.1974], ["Zn", "2a", 0, 0, 0.554], ["Zn", "2a", 0, 0, 0.8385], ["Zn", "2b", 0, 0.5, 0.7655], ["Ga", "2b", 0, 0.5, 0.6303]], "relaxed_in": "r²SCAN", "starting_structure": "a calculated one from the Alexandria database"}, "values": {"mean_charges_e": {"Sc": 1.41, "Zn": -1.09, "Ga": -0.97}, "charges_of_unlike_sites_e": {"Sc1": 1.35, "Sc2": 1.38, "Sc3": 1.51, "Zn1": -1.18, "Zn2": -1.28, "Zn3": -0.8}, "mean_basin_volumes_Å3": {"Sc": 13.0, "Zn": 22.5, "Ga": 22.0}}, "ground_state": {"method": "r²SCAN", "program": "our DFT code", "energy_above_hull_meV_per_atom": 58, "magnetic_order": "antiferromagnetic", "kind_of_order_is_decided_in_this_method": false}, "notes_on_the_results": {"notes": ["The remaining notes are on the crystal's structure and ground state.", "The magnetic order is undecided, since the lowest states are too close to rank with confidence. DFT often gives a metal weak moments that the real one lacks, so this one's may not be real."]}, "run_times": {"this_property": ["Our DFT code, r²SCAN single point with Bader charges, 2 runs (14 atoms, 360 k-points, spin-polarised): 77 s to 3.7 min each on 16 vCPUs (AMD EPYC)."]}}